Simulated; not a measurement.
{"formula": "CaI2", "space_group": "P-3m1", "property": "relaxed structure and ground state", "method": {"name": "PBEsol", "program": "dft", "in_general": "The crystal is relaxed with density functional theory in a plane-wave PAW code, using PBEsol, a GGA functional, with spin. DFT starts from a learned potential's guess (PET-MAD or PET-OMat) where that lies near the starting structure, and from the starting structure too where the guess goes far. A few collinear magnetic orders are tried wherever a moment survives, and the relaxation keeps the starting symmetry unless such an order lowers it. All this is at 0 K, for perfectly ordered crystals, without zero-point energy, spin–orbit coupling, a Hubbard U or long-range dispersion forces.", "caveats": ["Spin–orbit coupling, which is left out, may narrow this gap. In our tests on 207 iodides, pooled over methods from PBE and r²SCAN to hybrids and G₀W₀, it took 0.2 eV off the gap in the median, and up to 0.5."]}, "values": {"volume_Å3_per_atom": 40.26, "density_g_per_cm3": 4.04, "formation_energy_eV_per_atom": -1.629, "band_gap_eV": 3.49, "least_direct_gap_eV": 4.19, "magnetic_order": "none"}, "structure": {"cell": {"a": 4.434, "c": 7.092}, "sites": [["Ca", "1a", 0, 0, 0], ["I", "2d", "1/3", "2/3", 0.2483]], "relaxed_in": "PBEsol", "starting_structure": "a calculated one from the Materials Project", "before_relaxation": {"space_group": "P-3m1", "cell": {"a": 4.529, "c": 7.21}, "sites": [["Ca", "1a", 0, 0, 0], ["I", "2d", "1/3", "2/3", 0.2443]]}}, "measured": ["Measured at an unlisted temperature: a = 4.480 Å and c = 6.960 Å (Wyckoff, Crystal Structures, volume 1, 1963; COD 9009097). The relaxed volume is 0.2% smaller. Only the cell is compared, since that entry's coordinates are uncertain."], "notes_on_the_results": {"notes": ["Relaxed CaI₂: space group P-3m1, 3 atoms in the primitive cell, 40.26 Å³ per atom, 4.04 g/cm³", "Neighbours: Ca has 6 I at 3.11 Å [CaI₆ octahedron]. I has 3 Ca at 3.11 Å.", "The strongest bonds, judged by their lengths, form layers, and the shortest contact between those is I–I at 4.39 Å.", "Formation energy: −1.629 eV per atom, from fcc Ca (space group Fm-3m) and solid I₂ (space group Cmce).", "Magnetism: no moments survive from a start with parallel spins.", "Band gap (PBEsol): 3.49 eV, indirect, from Γ to M. The least direct gap is 4.19 eV, at a point near k = (0, 0.32, 0.16). Spin–orbit coupling, which is left out, may narrow this gap. In our tests on 207 iodides, pooled over methods from PBE and r²SCAN to hybrids and G₀W₀, it took 0.2 eV off the gap in the median, and up to 0.5. Here k is in the reciprocal axes of the conventional cell."]}, "run_times": {"this_calculation": ["PBEsol single point (3 atoms, 100 k-points, spin-polarised): 2 s on 4 vCPUs (AMD EPYC).", "PBEsol relaxation, 2 runs (3 atoms): 10 s (100 k-points, 8 steps) and 10 s (450 k-points, 5 steps) on 4 vCPUs.", "PBEsol single point with band energies, 2 runs (3 atoms, 100 k-points): 1 s (bands at 33 k-points) and 4 s (bands at 69 k-points) on 4 vCPUs.", "Together these used 1.8 vCPU-minutes."]}}